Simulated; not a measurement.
{"formula": "CrRu", "space_group": "P6_3/mmc", "property": "relaxed structure and formation energy", "method": {"name": "r²SCAN", "program": "dft", "known_error": "On alloys and other crystals with few anions or none in our tests, it missed measured formation enthalpies by 0.05 eV per atom and volumes by 1.5% on average. Its competing phases and elements may have used any of our builds. Put on one zero, their energies agreed within 0.13 meV per atom in nine of ten, but about one magnetic run in fifty ended in another state."}, "notes": ["A learned potential took the relaxation's first steps, and DFT finished it. No distortion of lower symmetry was looked for, except any that an order of spins or orbitals brings, so the crystal may be unstable against one.", "The hull is built from a list of measured and predicted phases of these elements, in the same method. Most of those were relaxed by a learned potential and then loosely by DFT, which in a few left the potential's cell as it was.", "In our tests the cohesive energies of 22 transition metals missed by 0.4 eV per atom on average, and a compound carries its elements' errors in proportion.", "The states at the Fermi level are averaged over about 0.1 eV.", "A label such as Ru1 counts that element's sites, in the structure's order.", "The formation energy is relative to antiferromagnetic bcc Cr and hcp Ru.", "r²SCAN puts the magnetic metals Cr, Fe and Co too low in energy beside many of their compounds, so one that has been made can seem unstable, most of all where that element is among its competing phases. In our tests, the formation energies of CoSb, Co₂P, Zr₂Co, HfCo₂, FeGe, FeSi and Cr₃Si lay about 0.1 to 0.2 eV per atom above measured ones, but those of Pt's alloys with Cr or Fe (CrPt₃, FePt, FePt₃ and Fe₃Pt) lay about as far below."], "values": {"formation_energy_eV_per_atom": 0.205, "energy_above_hull_meV_per_atom": 205, "cohesive_energy_eV_per_atom": 4.69, "band_gap_eV": 0.0, "states_at_fermi_level_per_eV_per_atom": 0.64, "unenhanced_sommerfeld_coefficient_mJ_per_K2_per_mol_of_atoms": 1.51, "density_g_per_cm3": 10.12, "volume_Å3_per_atom": 12.56, "magnetic_order": "none", "dimensions_of_bonding": 3, "is_polar": false, "nearest_neighbours_Å": {"Cr–Cr": 2.19, "Cr–Ru": 2.44, "Ru–Ru": 2.76}, "neighbours": {"Cr": "4 Cr (2 at 2.19 and 2 at 2.51 Å) and 8 Ru (2 at 2.44, 4 at 2.76 and 2 at 2.79 Å) [icosahedron]", "Ru1": "6 Cr at 2.44 Å and 6 Ru at 2.76 Å [icosahedron]", "Ru2": "7 Ru (3 at 2.76 and 4 at 2.90 Å) and 9 Cr (6 at 2.76 and 3 at 2.79 Å)"}, "lowest_mixture_of_other_formulas": [{"formula": "Cr", "share_of_atoms": 0.5}, {"formula": "Ru", "share_of_atoms": 0.5}], "energy_above_that_mixture_meV_per_atom": 205}, "structure": {"cell": {"a": 4.699, "c": 7.883}, "sites": [["Cr", "6h", 0.1777, 0.3554, 0.25], ["Ru", "2a", 0, 0, 0], ["Ru", "4f", "1/3", "2/3", 0.5658]], "relaxed_in": "r²SCAN", "before_relaxation": {"source": "a calculated one from the Open Quantum Materials Database", "space_group": "P6_3/mmc", "cell": {"a": 4.717, "c": 7.924}, "sites": [["Cr", "6h", 0.1779, 0.3558, 0.25], ["Ru", "2a", 0, 0, 0], ["Ru", "4f", "1/3", "2/3", 0.5666]]}}, "notes_on_the_results": {"notes": ["Another structure of this formula, one built by analogy in space group Pm-3m, lies 38 meV per atom below the crystal. That structure has a formation energy of 0.167 eV per atom and 13.3 Å³ per atom, and is listed with 2 atoms in its primitive cell. On its own mesh of k-points, that structure's gap is zero in r²SCAN.", "No lower state came from starting with parallel or opposed spins."]}, "run_times": {"relaxation_and_ground_state": ["The learned potential PET-OMat, first guess at the structure, which DFT may not use (12 atoms): 11 s on 4 vCPUs (AMD EPYC).", "r²SCAN single point, 11 runs (12 atoms): from 6 s (75 k-points, spin-polarised) to 71 s (320 k-points, spin-polarised, light settings) on 4 vCPUs, summing to 4.7 min.", "r²SCAN single point, 11 runs (spin-polarised, light settings): from 13 s (12 atoms, 405 k-points) to 70 s (24 atoms, 250 k-points) on 16 vCPUs, summing to 7.3 min.", "r²SCAN relaxation (12 atoms, 320 k-points, 5 steps): 53 s on 4 vCPUs (AMD EPYC 7R43).", "r²SCAN relaxation, 3 runs (12 atoms, spin-polarised): from 57 s (320 k-points, 10 steps) to 1.7 min (320 k-points, 9 steps) on 16 vCPUs (Intel Xeon), summing to 3.7 min.", "r²SCAN single point with band energies (12 atoms, 405 k-points, bands at 138 k-points): 93 s on 4 vCPUs (AMD EPYC 7R43).", "Together these used 3.4 vCPU-hours."]}}